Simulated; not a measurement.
{"formula": "Co2Zn", "space_group": "I4/mmm", "property": "electric field gradients and quadrupole couplings", "method": {"name": "r²SCAN", "program": "dft", "known_error": "In our tests on 74 crystals, none a known magnet or with a U, 83 quadrupole couplings lay typically 10% from the measured ones, but small ones can be far off, and in four salts with nearly degenerate d orbitals Fe's Mössbauer splittings were mostly 1.6 to 3 times too large."}, "notes": ["The gradients are for atoms at rest. Vzz is the tensor's principal value of largest size. A coupling is the size of eQVzz/h, for the isotope's tabulated quadrupole moment Q (Stone, IAEA, INDC(NDS)-0833, 2021).", "The gradients are those of the magnetic state, whose order, uneven filling of the orbitals or slight distortion can give a site a gradient or an asymmetry that the structure's symmetry forbids. Where it makes a site's atoms differ, the largest is given. An NQR line leaves out the hyperfine field of that order, which would split it.", "The remaining notes are on the crystal's structure and ground state.", "r²SCAN puts the magnetic metals Cr, Fe and Co too low in energy beside many of their compounds, so one that has been made can seem unstable, most of all where that element is among its competing phases.", "r²SCAN can give a metal moments that are too large, or that the real one lacks, and can choose the wrong order."], "caution": "Some of these results are doubtful; see the notes after them.", "values": {"sites": {"Co": {"Vzz_1e21_V_per_m2": -1.43, "asymmetry": 0.0, "Vzz_axis": "along c", "isotope": "59Co", "quadrupole_coupling_size_MHz": 14.5, "highest_NQR_line_MHz": 3.1}, "Zn": {"Vzz_1e21_V_per_m2": -2.0, "asymmetry": 0.0, "isotope": "67Zn", "quadrupole_coupling_size_MHz": 5.91, "highest_NQR_line_MHz": 1.77}}}, "structure": {"cell": {"a": 2.857, "c": 8.615}, "sites": [["Co", "4e", 0, 0, 0.3201], ["Zn", "2a", 0, 0, 0]], "relaxed_in": "r²SCAN", "starting_structure": "a calculated one from the Alexandria database"}, "ground_state": {"method": "r²SCAN", "program": "dft", "energy_above_hull_meV_per_atom": 58, "magnetic_order": "ferromagnetic"}, "notes_on_the_results": {"notes": ["By Löwdin's projections, Co's d orbitals hold 7.84 electrons, and dxy + dx²−y² − (dxz + dyz)/2 − dz² is −0.10, with z along the axis of Vzz. These counts move charge from anions to cations, so they compare only between sites with like neighbours, and to about 0.03 electron. A positive imbalance makes Vzz more positive, but uneven p orbitals, which aren't counted, often outweigh it.", "At Zn, a coarser mesh of k-points may change the gradient by up to a quarter, or by 0.04 × 10²¹ V/m² where it is small.", "The remaining notes are on the crystal's structure and ground state.", "The crystal's relaxation moved far from the starting structure.", "The crystal's relaxation began in space group Immm with 3 atoms in the primitive cell, and ended within 0.03 Å of the higher symmetry of space group I4/mmm.", "Another structure of this formula, one from Alexandria in space group I4/mmm too, with much the same sites but 2% smaller in volume, lies 8 meV per atom below the crystal."]}, "run_times": {"this_property": ["r²SCAN single point with electric field gradients, 2 runs (3 atoms, spin-polarised): 21 s (11,979 k-points) and 43 s (30,375 k-points) on 16 vCPUs.", "r²SCAN single point (3 atoms, 6,561 k-points, spin-polarised): 61 s on 4 vCPUs (Intel Xeon).", "Together these used 21 vCPU-minutes."]}}